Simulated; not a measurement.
{"formula": "Sr(VO)2(PO4)2", "space_group": "Fdd2", "property": "electronic permittivity and Born charges", "method": {"name": "HSE06 perturbation theory, with the ions held, on the structure from r²SCAN+U (U = 1 eV on V), in its magnetic order", "program": "dft", "known_error": "In our tests of HSE06 on 15 magnetic insulators, beside four in which it gave no value or didn't finish, the electronic permittivity was typically 6% from the measured one, and no crystal's mean error was much over 10%, except in two compounds of Eu, whose values were 20 and 51% too high."}, "notes": ["The indices and the reflectance, at normal incidence, hold well below the gap and above the vibrations, and the polarisability is by Clausius and Mossotti's relation. A single permittivity is a mean over directions, and the single index and the reflectance follow from the mean electronic permittivity. The principal indices are listed lowest first, and the birefringence is their spread.", "Tensors have x along a and y in the plane of a and b, and a Born tensor is that of the atom at its site's listed position, with a row for each direction of the field. An element's sites are numbered in the structure's order.", "The structure's stability wasn't tested in HSE06.", "The remaining notes are on the crystal's structure and ground state.", "r²SCAN+U can choose the wrong magnetic order, or give one to a crystal that really has none.", "A U can give moments to a compound with one d electron that really has none, as it does the metal SrVO₃, and VO₂, whose ions really pair."], "caution": "The crystal's structure or ground state is in some doubt; see the notes after the results.", "structure": {"cell": {"a": 11.894, "b": 15.987, "c": 7.257}, "sites": [["Sr", "8a", 0, 0, 0], ["V", "16b", 0.1108, 0.1185, 0.6052], ["P", "16b", 0.0001, 0.2094, 0.9949], ["O", "16b", 0.002, 0.084, 0.4934], ["O", "16b", 0.0102, 0.151, 0.8274], ["O", "16b", 0.0132, 0.3469, 0.6659], ["O", "16b", 0.103, 0.2324, 0.485], ["O", "16b", 0.1055, 0.2654, 0.0053]], "relaxed_in": "r²SCAN+U (U = 1 eV on V)", "starting_structure": "a measured one from the Crystallography Open Database"}, "values": {"electronic_permittivity": 3.46, "refractive_index": 1.86, "principal_refractive_indices": [1.812, 1.859, 1.912], "birefringence": 0.1, "reflectance_below_the_gap": 0.091, "electronic_polarisability_Å3_per_formula_unit": 18.6, "electronic_permittivity_tensor": [[3.66, 0, 0], [0, 3.28, 0], [0, 0, 3.45]], "born_charges_e": [{"site": "Sr", "mean": 2.62, "tensor": [[2.67, -0.01, 0], [-0.03, 2.56, 0], [0, 0, 2.65]]}, {"site": "V", "mean": 4.43, "tensor": [[5.22, 0.14, 1.18], [-0.56, 3.63, -0.12], [0.65, 0.27, 4.42]]}, {"site": "P", "mean": 3.99, "tensor": [[3.6, 0.25, -0.76], [-0.04, 4.42, 0.06], [-0.54, 0.03, 3.96]]}, {"site": "O1", "mean": -1.96, "tensor": [[-3.25, -0.2, -1.54], [-0.11, -0.93, -0.09], [-1.5, -0.09, -1.7]]}, {"site": "O2", "mean": -1.94, "tensor": [[-1.33, 0.22, 0.62], [0.3, -1.89, -0.83], [0.62, -0.79, -2.61]]}, {"site": "O3", "mean": -1.96, "tensor": [[-1.6, -0.34, -0.84], [-0.29, -1.76, -0.67], [-0.73, -0.68, -2.51]]}, {"site": "O4", "mean": -1.91, "tensor": [[-1.87, 0.61, 0.04], [0.7, -2.47, 0.41], [0.02, 0.37, -1.39]]}, {"site": "O5", "mean": -1.96, "tensor": [[-2.1, -0.88, 0.18], [-0.76, -2.27, 0.45], [0.09, 0.49, -1.5]]}]}, "ground_state": {"method": "r²SCAN+U", "program": "dft", "energy_above_hull_meV_per_atom": 0, "magnetic_order": "ferromagnetic", "kind_of_order_is_decided_in_this_method": false}, "notes_on_the_results": {"notes": ["The remaining notes are on the crystal's structure and ground state.", "The magnetic order is undecided, since the lowest states are too close to rank with confidence.", "The gap depends on the order: in r²SCAN+U and on the same k-points, another state, with opposed spins and no net moment, has a gap that is 0.12 eV wider."]}, "run_times": {"this_property": ["HSE06 single point (30 atoms, 16 k-points, spin-polarised): 4.5 min on 16 vCPUs (AMD EPYC).", "HSE06 DFPT permittivity and Born charges with their ground state (30 atoms, 16 k-points, spin-polarised): 22 min on 32 vCPUs (AMD EPYC).", "Together these used 13 vCPU-hours."]}}